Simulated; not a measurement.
{"formula": "Na3Li2IO6", "space_group": "C2/m", "property": "effective masses", "method": {"name": "r²SCAN without spin–orbit coupling or phonons, as the bare bands' conductivity masses, averaged over each edge's carriers at 300 K", "program": "The DFT code and BoltzTraP2 26.3.1", "known_error": "We have no test on bands as narrow as its holes', whose masses depend strongly on the functional, and whose real carriers often hop as small polarons, while in our tests the electrons' masses of 12 semiconductors were 8% off HSE06's."}, "notes": ["A carrier's mass is the harmonic mean over directions.", "The distance to the next band is the least at one k-point, among the states within 0.1 eV of the edge.", "Coordinates of k are in the reciprocal axes of the conventional cell.", "The remaining notes are on the crystal's structure and ground state.", "The gap in r²SCAN is typically 20 to 30% too narrow, by our tests."], "structure": {"cell": {"a": 5.582, "b": 9.985, "c": 5.196, "beta": 105.48}, "sites": [["Na", "2a", 0, 0, 0], ["Na", "4h", 0, 0.172, 0.5], ["Li", "4g", 0, 0.3727, 0], ["I", "2d", 0, 0.5, 0.5], ["O", "4i", 0.2841, 0, 0.7267], ["O", "8j", 0.1889, 0.3659, 0.7222]], "relaxed_in": "r²SCAN", "starting_structure": "a calculated one, made by putting other elements into a structure from the Materials Project or the Crystallography Open Database and relaxing it with the learned potential PET-OMat"}, "values": {"electron_mass_mₑ": 0.56, "electron_masses_by_direction_mₑ": {"at 18° from [101]": 0.5, "along b": 0.54, "at 14° from [10−1]": 0.67}, "electron_density_of_states_mass_mₑ": 0.55, "effective_density_of_conduction_states_at_300_K_per_cm3": 1e+19, "conduction_bottom_at": "Γ", "distance_to_the_next_conduction_band_eV": 4.29, "hole_mass_mₑ": 7.4, "hole_masses_by_direction_mₑ": {"at 3° from c": 3.2, "along b": 15, "at 3° from the normal to the bc plane": 36}, "hole_density_of_states_mass_mₑ": 9.0, "effective_density_of_valence_states_at_300_K_per_cm3": 6.8e+20, "valence_top_at": "zone-boundary point k = (0, 1, 0.5)", "distance_to_the_next_valence_band_eV": 0.1}, "ground_state": {"method": "r²SCAN", "program": "dft", "energy_above_hull_meV_per_atom": 13, "magnetic_order": "none"}, "notes_on_the_results": {"notes": ["The remaining notes are on the crystal's structure and ground state.", "Another structure of this formula, one from Alexandria in space group C2/m too but with its atoms arranged differently, lies 9 meV per atom below the crystal."]}, "run_times": {"this_property": ["r²SCAN single point with band energies, 5 runs (12 atoms, 80 k-points): from 5 s (bands at 125 k-points) to 12 s (bands at 320 k-points) on 16 vCPUs (Intel Xeon), summing to 39 s.", "BoltzTraP2, band interpolation and Boltzmann transport (12 atoms, 4 bands, 535 irreducible k-points): 7 s on 4 vCPUs (AMD EPYC).", "Together these used 11 vCPU-minutes."]}}